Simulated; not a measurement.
{"formula": "EuScO3", "space_group": "Pnma", "property": "effective masses", "method": {"name": "r²SCAN without spin–orbit coupling or phonons, as the bare bands' conductivity masses, averaged over each edge's carriers at 300 K", "program": "The DFT code and BoltzTraP2 26.3.1"}, "notes": ["A carrier's mass is the harmonic mean over directions.", "The distance to the next band is the least at one k-point, among the states within 0.1 eV of the edge.", "A density-of-states mass is that of one band with both spins which would hold as many carriers.", "Spin–orbit coupling on its heavy atoms can change the masses markedly.", "The moments are held in their order, which a real crystal may have lost at 300 K. Another order, even of nearly the same energy, can halve or double a heavy mass.", "Coordinates of k are in the reciprocal axes of the conventional cell.", "The remaining notes are on the crystal's structure and ground state.", "r²SCAN puts Eu's filled 4f levels too high, which narrows the gap of a compound of divalent Eu or closes it, and its volume can be 5% too small. It also binds trivalent Eu too weakly, by about 0.6 eV for each Eu atom beyond its usual error, in our test against measurement.", "Beside the open 4f shell of trivalent Ce, Eu or Yb, the gap in r²SCAN usually opens at the 4f levels, and was 4 to 8 times too narrow in our tests on five oxides.", "r²SCAN can choose the wrong magnetic order, or give one to a crystal that really has none."], "caution": "Some of these results are doubtful; see the notes after them.", "values": {"electron_mass_mₑ": 12, "electron_masses_by_direction_mₑ": {"along b": 8.2, "along c": 11, "along a": 31}, "electron_density_of_states_mass_mₑ": 14, "effective_density_of_conduction_states_at_300_K_per_cm3": 1.3e+21, "conduction_bottom_at": "near k = (0, 0, 0.43)", "distance_to_the_next_conduction_band_of_its_spin_eV": 0.0, "distance_to_the_conduction_bottom_of_the_other_spin_eV": 3.88, "hole_mass_mₑ": 4.2, "hole_masses_by_direction_mₑ": {"along c": 2.8, "along a": 3.6, "along b": 12}, "hole_density_of_states_mass_mₑ": 4.3, "effective_density_of_valence_states_at_300_K_per_cm3": 2.2e+20, "valence_top_at": "Γ", "distance_to_the_next_valence_band_of_its_spin_eV": 0.0, "distance_to_the_valence_top_of_the_other_spin_eV": 0.41}, "structure": {"cell": {"a": 5.744, "b": 7.932, "c": 5.545}, "sites": [["Eu", "4c", 0.0522, 0.25, 0.4929], ["Sc", "4a", 0, 0, 0], ["O", "4c", 0.4548, 0.25, 0.611], ["O", "8d", 0.1881, 0.555, 0.6868]], "relaxed_in": "r²SCAN", "starting_structure": "a calculated one from the Materials Project"}, "ground_state": {"method": "r²SCAN", "program": "dft", "energy_above_hull_meV_per_atom": 5, "magnetic_order": "ferromagnetic"}, "notes_on_the_results": {"notes": ["The gap of these bands, 0.41 eV, is well under HSE06's, 3.07, so their edges may be other states than the real ones, or have other shapes.", "The remaining notes are on the crystal's structure and ground state.", "Its Eu has a moment of about 6 μB, which marks it as trivalent, or nearly so. The real trivalent ion has no moment in its ground state, since its orbital moment, which is left out here, cancels its spin. r²SCAN also puts its one empty majority-spin 4f level at or just above the Fermi level, which closes any real gap or makes it far too narrow."], "on_the_method": {"known_error": "We have no test on magnets or on bands as narrow as its electrons' and holes', whose masses depend strongly on the functional, and whose real carriers often hop as small polarons."}}, "run_times": {"this_property": ["r²SCAN single point with band energies, 6 runs (20 atoms, 160 k-points, spin-polarised): from 21 s (bands at 2 k-points) to 61 s (bands at 320 k-points) on 16 vCPUs (AMD EPYC), summing to 3.9 min.", "BoltzTraP2, band interpolation and Boltzmann transport (20 atoms, 17 bands, 469 irreducible k-points): 9 s on 4 vCPUs (AMD EPYC).", "Together these used 62 vCPU-minutes."]}}